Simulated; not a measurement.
{"material": "amorphous SiO₂/largely crystalline HfO₂ with an oxide layer of 75% Cs and 25% Pb", "family": "dipole layers between amorphous silica and largely crystalline hafnia", "design": {"dopant": "Cs", "codopant": "Pb", "share": 25}, "added_cations_1e14_per_cm2": {"Cs": 5.44, "Pb": 1.81}, "method": "Learned potentials made this structure. NEP89 quenched the two films, and PET-MAD relaxed them, and then, with every mass set to 25 u, melted the middle of the stack at 5000 K, held it at 3200 K for 4.5 ps, cooled it to 1400 K in 9 ps and then to 100 K, and relaxed it. r²SCAN at 500 eV (PAW, Γ point, dipole correction) then relaxed it for up to 12 steps, towards 0.12 eV/Å. Atoms tagged 0 stayed where the potentials put them, and those tagged 2 moved as one body. The undoped stacks' and crystalline oxides' values were calculated beforehand in the DFT code, with the same PAW files. A threshold shift is the vacuum step of a blank, which is the same stack with a layer of HfO₂, less this stack's.", "check_against_measurements": "This method missed its check: for six elements, differences between mean shifts were 0.32 V off, where 0.25 was allowed and predicting no change gives 0.44. That supports a large change's direction, and not its size. The other quantities are unchecked. No measured shift was compared for Cs. No measured shift was compared for Pb.", "limits": "There is no silicon channel, gate metal or fixed charge, and the layer was put at the interface by hand. The potentials have no explicit long-range electrostatics. PET-MAD's energies favour large dipoles more than r²SCAN's do, so it probably exaggerates differences between layers. The slab's free faces can set its gap. The melt's height is fixed by an assumed volume for each oxide, which the added thickness mostly repeats.", "note": "This is one small glass. Its step scatters from glass to glass by 0.6 to 1.2 V, depending on the layer, so only the mean of many is a prediction. A state's shares are as the DFT code divides it among the atoms, and another division would give other shares.", "zero_of_the_shifts": "The blank only adds HfO₂ to HfO₂, which should shift nothing, yet its vacuum step lies 0.26 ± 0.05 V from that of the stack with no layer, for an unknown cause. So the zero of these shifts is unsure by about that much, and those from the blank were mostly more negative than the measured ones.", "threshold_shift_of_all_cells_V": {"mean": -2.036, "standard_error": 0.105, "cells": 127, "mean_from_the_stack_with_no_layer": -1.767}, "r2SCAN": {"vacuum_step_hafnia_less_silica_eV": 1.785, "slab_gap_eV": 1.183, "highest_filled_state_shares": {"O": 0.95, "Si": 0.0, "Hf": 0.05, "Cs": 0.0, "Pb": 0.0}, "lowest_empty_state_shares": {"O": 0.29, "Si": 0.02, "Hf": 0.0, "Cs": 0.04, "Pb": 0.65}, "threshold_shift_V": -3.074, "largest_force_left_eV_per_angstrom": 1.627, "dopants": {"Cs": {"effective_coordination_number": 4.23, "oxygen_bond_angstrom": 2.974, "share_of_its_oxygens_on_Si": 0.4, "share_of_its_oxygens_on_Hf": 0.6}, "Pb": {"effective_coordination_number": 2.5, "oxygen_bond_angstrom": 2.16, "share_of_its_oxygens_on_Si": 0.4, "share_of_its_oxygens_on_Hf": 0.6}}, "Si_O_Si_bridges": 46, "oxygens_on_one_Si": 4, "O_O_bonds": 0}, "structure_from_the_learned_potentials": {"cell_angstrom": [10.5, 10.5, 30.0], "elements": "O O O Si O Si Si Si Si O O O Si O O Si O O Si O Si O O Si O Si O Si O Si O O O O O Si O O Si O Si O O O O O O Si O O O O O O O Si O Si Si Si Si O Si O O O O O Si O O O O Hf O Hf Hf O O O O O O O O O Hf Hf O O O Hf O Hf O O O O Hf O Hf O O O Hf O Hf Hf O O O O Hf Hf Hf O Hf Hf O Hf O O O Hf Hf Hf O O O Hf O Hf O O O O O O O O Hf O O O Cs Cs Cs Cs Cs Pb Cs O O O Pb O O", "tags": "1010011110010111110000110000100011111101010100100001000111101011010101002212212212222111212111222221221121112122122111121111221212211121211112221111111111111", "positions_angstrom": [[3.164, 5.419, 9.687], [8.64, 5.703, 7.43], [2.174, 7.786, 10.493], [5.654, 4.928, 6.62], [6.681, 10.021, 8.73], [6.354, 1.096, 8.952], [9.683, 6.754, 12.716], [4.215, 5.413, 10.906], [1.744, 4.89, 9.113], [6.353, 4.644, 8.067], [8.553, 8.902, 7.312], [1.809, 2.356, 12.076], [1.719, 0.686, 8.411], [9.215, 8.455, 12.772], [3.15, 3.331, 14.302], [2.237, 7.238, 12.037], [5.305, 1.475, 10.134], [0.786, 6.64, 12.412], [2.967, 1.622, 5.842], [2.766, 3.223, 5.531], [8.082, 9.222, 8.809], [2.188, 3.916, 7.9], [8.969, 9.325, 10.17], [0.809, 2.618, 10.834], [8.873, 7.211, 5.283], [7.969, 4.474, 8.277], [9.904, 9.843, 5.271], [2.728, 4.519, 6.485], [2.554, 8.473, 13.013], [0.227, 0.651, 5.812], [0.451, 7.987, 6.652], [4.494, 1.259, 5.349], [1.193, 1.577, 9.662], [6.742, 8.473, 11.434], [8.287, 4.198, 9.838], [2.995, 8.388, 9.224], [4.7, 3.909, 11.17], [7.257, 7.74, 9.12], [8.563, 2.838, 5.889], [7.019, 2.71, 11.724], [8.208, 5.837, 5.859], [7.802, 1.628, 9.513], [2.876, 1.287, 7.436], [9.702, 2.442, 11.267], [8.455, 3.114, 7.503], [5.592, 3.574, 5.755], [3.427, 6.115, 12.148], [9.53, 8.482, 6.098], [0.432, 0.506, 7.428], [6.58, 5.996, 5.812], [1.726, 0.815, 5.15], [4.586, 8.458, 9.624], [4.114, 5.325, 6.746], [0.811, 6.047, 8.439], [7.326, 1.817, 5.474], [8.395, 8.266, 11.343], [4.53, 1.783, 12.589], [5.385, 2.481, 11.413], [5.976, 7.746, 10.112], [1.43, 6.865, 7.187], [8.237, 2.756, 10.591], [1.761, 5.754, 6.036], [3.012, 2.159, 13.3], [0.927, 4.125, 10.269], [8.563, 4.352, 5.203], [5.548, 6.257, 10.563], [5.712, 1.647, 7.587], [2.364, 9.871, 9.076], [5.797, 2.002, 6.016], [9.248, 5.864, 13.916], [2.737, 7.598, 7.817], [9.898, 2.016, 5.508], [8.238, 3.076, 23.037], [9.712, 10.074, 24.421], [4.119, 10.088, 19.17], [9.714, 3.075, 24.421], [1.875, 8.324, 23.318], [6.864, 8.299, 21.117], [0.508, 4.823, 24.789], [2.988, 6.574, 23.034], [9.606, 1.329, 20.776], [5.709, 6.576, 22.84], [8.567, 1.326, 24.85], [3.316, 4.825, 24.848], [8.236, 6.578, 23.038], [1.646, 10.084, 19.219], [5.484, 3.053, 20.684], [2.927, 8.372, 19.677], [0.507, 8.325, 24.792], [9.604, 8.337, 20.762], [5.708, 10.075, 22.84], [5.568, 10.078, 20.717], [1.644, 2.971, 19.247], [0.233, 6.561, 20.688], [0.461, 3.074, 22.833], [5.756, 1.324, 24.797], [2.99, 3.075, 23.033], [8.567, 8.327, 24.85], [4.462, 3.074, 24.424], [4.349, 1.29, 21.122], [7.125, 1.326, 23.325], [3.314, 1.326, 24.847], [4.402, 4.823, 20.726], [4.126, 2.835, 19.121], [7.126, 4.826, 23.324], [8.097, 8.366, 17.256], [5.475, 6.6, 20.694], [0.189, 10.08, 20.644], [0.459, 10.074, 22.834], [6.865, 4.818, 21.219], [0.459, 6.575, 22.835], [8.568, 4.827, 24.849], [8.107, 8.286, 19.275], [7.123, 8.326, 23.327], [1.877, 4.823, 23.318], [1.593, 1.302, 21.231], [2.887, 4.844, 19.256], [2.931, 1.278, 19.723], [9.57, 4.828, 21.089], [4.459, 10.074, 24.424], [1.604, 8.346, 21.214], [6.849, 6.494, 19.187], [1.585, 4.837, 21.113], [8.167, 4.822, 19.653], [1.876, 1.325, 23.318], [9.712, 6.575, 24.421], [2.952, 4.833, 17.361], [5.756, 4.824, 24.794], [9.443, 10.1, 18.934], [4.459, 6.573, 24.424], [5.711, 3.074, 22.84], [8.137, 1.394, 19.272], [6.923, 10.097, 19.241], [2.573, 0.716, 13.927], [3.314, 8.325, 24.846], [4.341, 8.363, 21.09], [0.507, 1.326, 24.789], [6.878, 1.37, 21.108], [4.121, 6.79, 19.119], [1.62, 6.694, 19.216], [0.234, 3.102, 20.687], [2.987, 10.075, 23.034], [8.236, 10.076, 23.037], [5.755, 8.325, 24.799], [5.361, 6.314, 16.663], [5.145, 9.487, 13.758], [8.524, 3.241, 14.428], [0.375, 6.582, 16.548], [5.287, 2.212, 16.664], [9.258, 10.082, 16.684], [1.306, 2.766, 16.44], [6.844, 3.165, 19.154], [9.37, 3.231, 19.09], [8.858, 6.699, 11.251], [1.16, 10.133, 12.688], [9.362, 6.424, 19.1], [8.099, 1.335, 17.209]]}, "structure_after_r2SCAN": {"cell_angstrom": [10.5, 10.5, 30.0], "elements": "O O O Si O Si Si Si Si O O O Si O O Si O O Si O Si O O Si O Si O Si O Si O O O O O Si O O Si O Si O O O O O O Si O O O O O O O Si O Si Si Si Si O Si O O O O O Si O O O O Hf O Hf Hf O O O O O O O O O Hf Hf O O O Hf O Hf O O O O Hf O Hf O O O Hf O Hf Hf O O O O Hf Hf Hf O Hf Hf O Hf O O O Hf Hf Hf O O O Hf O Hf O O O O O O O O Hf O O O Cs Cs Cs Cs Cs Pb Cs O O O Pb O O", "tags": "1010011110010111110000110000100011111101010100100001000111101011010101002212212212222111212111222221221121112122122111121111221212211121211112221111111111111", "positions_angstrom": [[3.15, 5.445, 9.7], [8.64, 5.703, 7.43], [2.184, 7.822, 10.49], [5.654, 4.928, 6.62], [6.681, 10.021, 8.73], [6.353, 1.099, 8.956], [9.718, 6.823, 12.679], [4.2, 5.462, 10.924], [1.742, 4.885, 9.131], [6.353, 4.644, 8.067], [8.553, 8.902, 7.312], [1.728, 2.176, 12.104], [1.719, 0.686, 8.411], [9.21, 8.51, 12.763], [3.133, 3.584, 13.98], [2.275, 7.375, 12.062], [5.281, 1.513, 10.101], [0.836, 6.758, 12.479], [2.967, 1.622, 5.842], [2.766, 3.223, 5.531], [8.082, 9.222, 8.809], [2.188, 3.916, 7.9], [8.973, 9.368, 10.151], [0.794, 2.57, 10.846], [8.873, 7.211, 5.283], [7.969, 4.474, 8.277], [9.904, 9.843, 5.271], [2.728, 4.519, 6.485], [2.634, 8.635, 12.991], [0.227, 0.651, 5.812], [0.451, 7.987, 6.652], [4.494, 1.259, 5.349], [1.194, 1.589, 9.631], [6.761, 8.491, 11.427], [8.286, 4.202, 9.834], [3.004, 8.402, 9.222], [4.693, 3.958, 11.18], [7.257, 7.747, 9.113], [8.563, 2.838, 5.889], [6.984, 2.736, 11.701], [8.208, 5.837, 5.859], [7.788, 1.642, 9.512], [2.876, 1.287, 7.436], [9.69, 2.417, 11.223], [8.455, 3.114, 7.503], [5.592, 3.574, 5.755], [3.465, 6.237, 12.154], [9.53, 8.482, 6.098], [0.432, 0.506, 7.428], [6.58, 5.996, 5.812], [1.726, 0.815, 5.15], [4.599, 8.461, 9.598], [4.114, 5.325, 6.746], [0.811, 6.047, 8.439], [7.326, 1.817, 5.474], [8.415, 8.318, 11.333], [4.493, 1.803, 12.54], [5.358, 2.512, 11.388], [5.985, 7.764, 10.124], [1.43, 6.865, 7.187], [8.224, 2.763, 10.604], [1.761, 5.754, 6.036], [2.996, 2.263, 13.24], [0.978, 4.086, 10.3], [8.563, 4.352, 5.203], [5.555, 6.273, 10.562], [5.712, 1.647, 7.587], [2.378, 9.874, 9.039], [5.797, 2.002, 6.016], [9.167, 5.922, 13.811], [2.737, 7.598, 7.817], [9.898, 2.016, 5.508], [6.714, 4.714, 22.533], [8.188, 11.713, 23.918], [2.61, 11.714, 18.675], [8.19, 4.713, 23.918], [0.35, 9.963, 22.815], [5.343, 9.933, 20.592], [-1.016, 6.461, 24.286], [1.464, 8.213, 22.53], [8.101, 2.968, 20.325], [4.185, 8.215, 22.336], [7.043, 2.964, 24.346], [1.791, 6.463, 24.344], [6.712, 8.216, 22.534], [0.13, 11.72, 18.687], [3.96, 4.69, 20.146], [1.428, 9.988, 19.16], [-1.017, 9.964, 24.289], [8.079, 9.966, 20.287], [4.184, 11.713, 22.337], [4.053, 11.705, 20.221], [0.119, 4.6, 18.725], [-1.287, 8.202, 20.209], [-1.063, 4.712, 22.33], [4.232, 2.963, 24.293], [1.466, 4.713, 22.53], [7.043, 9.965, 24.347], [2.938, 4.712, 23.92], [2.833, 2.947, 20.573], [5.601, 2.964, 22.822], [1.79, 2.964, 24.343], [2.866, 6.448, 20.164], [2.624, 4.463, 18.516], [5.602, 6.464, 22.82], [6.786, 10.044, 16.748], [3.955, 8.231, 20.164], [-1.286, 11.707, 20.18], [-1.066, 11.712, 22.331], [5.318, 6.452, 20.704], [-1.065, 8.214, 22.331], [7.044, 6.466, 24.346], [6.612, 9.908, 18.808], [5.599, 9.965, 22.823], [0.353, 6.462, 22.815], [0.086, 2.941, 20.712], [1.308, 6.463, 18.764], [1.409, 2.935, 19.186], [8.051, 6.466, 20.616], [2.934, 11.713, 23.921], [0.09, 9.992, 20.698], [5.352, 8.126, 18.669], [0.069, 6.464, 20.584], [6.655, 6.458, 19.19], [0.352, 2.964, 22.814], [8.188, 8.214, 23.918], [1.261, 6.524, 16.842], [4.232, 6.462, 24.29], [7.937, 11.733, 18.535], [2.935, 8.212, 23.92], [4.187, 4.712, 22.336], [6.672, 3.044, 18.85], [5.411, 11.73, 18.727], [2.704, 0.939, 14.134], [1.79, 9.963, 24.342], [2.822, 9.981, 20.575], [-1.017, 2.964, 24.286], [5.365, 3.004, 20.59], [2.618, 8.421, 18.567], [0.1, 8.327, 18.732], [-1.274, 4.739, 20.203], [1.462, 11.714, 22.531], [6.712, 11.714, 22.534], [4.231, 9.963, 24.296], [3.864, 6.898, 16.325], [5.386, 9.737, 14.211], [6.652, 4.572, 14.517], [-1.202, 8.052, 16.17], [3.911, 2.562, 16.5], [8.096, 11.738, 16.379], [0.39, 4.31, 15.619], [5.343, 4.797, 18.631], [7.857, 4.863, 18.636], [8.953, 6.779, 11.185], [1.143, 10.175, 13.448], [7.851, 8.059, 18.625], [6.8, 2.915, 16.753]]}, "run_times": ["melt and quench of 2 cells with the learned potential PET-MAD, 64 runs (157 atoms): 2,016 to 4,639 s each on 4 vCPUs (AMD EPYC, Intel Xeon).", "r²SCAN relaxation, 127 runs (157 atoms): 111 to 1,214 s each on 16 vCPUs (AMD EPYC, Intel Xeon).", "HSE06 single point, 4 runs (157 atoms): 427 to 659 s each on 16 vCPUs (AMD EPYC)."]}